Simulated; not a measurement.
{"title": "Selective deposition: binding and first reactions of PH₃ [phosphine] on Si(100)-(2×1), with one H on each dimer atom", "notation": "A star marks what is bound to the surface.", "series": [{"series": "Selective deposition: PH₃ [phosphine] on each surface", "what_changes": "the surface"}, {"series": "Selective deposition: each precursor on Si(100)-(2×1), with one H on each dimer atom", "what_changes": "the precursor"}], "method": {"slab": "The slab was cut from the bulk crystal, with 7 atomic layers and an H-capped back. The lowest 2 layers and their H are held. For this record DFT relaxed all but the 32 held atoms of the slab's 80 (Si₅₆H₂₄), in a periodic cell of 10.87 by 10.87 Å at 90° (1.18 nm²) that is 27.5 Å high.", "dft": "Plane-wave PAW DFT, with a cutoff of 510 eV (around which the plane waves fade out), a 2×2 mesh of k-points shifted from Γ by 0.5 and 0.5 of a step, Gaussian smearing of 0.01 eV and a dipole correction. Each gas is one molecule in a box, at the same cutoff. Structures were converged on r²SCAN+rVV10's own forces, to 0.03 eV/Å unless a doubt says otherwise, by our optimiser, in which a learned potential only chooses the next point. Each energy is then a single point with a search for lower electronic states, magnetic ones included. The values in HSE06-D3(BJ), optB88-vdW, rev-vdW-DF2 and ωB97M-V are such single points on r²SCAN+rVV10's structures, and not those methods' own minima or saddles.", "search_for_poses": "Poses of the whole molecule were proposed by the learned potential PET-MAD-S 1.6.0 and another learned potential, from 208 starts and by brief heating. DFT relaxed 6 of the lowest. The bound state is the lowest that stayed whole, of those and of the reactions' own starts, and a lower one may exist.", "search_for_reactions": "The sorts of reaction were chosen by rule, from the molecule's groups and the face's sites. Each was searched with the potential PET-MAD (PET-MAD-S 1.6, learned from r²SCAN without spin), with D3(BJ) added, from many docked starts at a few sites of each kind and from the lowest poses, by climbing from half-made bonds and by driving them. A second search with a learned potential proposed further paths. DFT followed the likeliest paths of the likeliest sorts, going by their tops and by how firmly their products are held. A product is its own path's, and a lower one may lie at another site. A saddle has a negative curvature in DFT, and was followed down on both sides. No barrier was searched for between the gas, the bound state and a path's own start. A lower path, or another reaction altogether, may exist.", "warnings": "The optimiser's points go through the program's interface for dynamics, which can warn of a trajectory's energy whenever the search jumps to an unrelated structure. A real change of electronic state at a given structure shows against its single point, and is then listed as a doubt.", "states": "All of these are r²SCAN+rVV10's, unless a key names another method. An atom's number is its place in the cell, and a bonded neighbour is any atom within about 1.3 times the sum of the covalent radii, which at a saddle can be a mere contact. Energies count from the surface before the step, with any arriving gas far away. An imaginary wavenumber is from DFT's curvature along a direction that the optimiser's model gave, so its size is a lower limit. Bader's charges are left out where their basins were doubtful, and on a slab with covalent bonds between like atoms, where their signs can mislead. Löwdin's are on another scale, and are too positive by the electrons that their orbitals miss, as their mean shows. A slab's gap and edges are those of the whole thin slab at its k-points, surface states and underside included, so they aren't the material's own. Those points omit Γ, so they can overstate even the slab's gap, and serve only to compare states. Where a molecule has no bound empty level, its LUMO is a state of its box. The dipole is the whole cell's, and is positive where its positive end is on top. Lists of vibrations hold the other atoms still, and so can give a smaller imaginary one. Positions are those of the molecule and the atoms that hold it, with the vacuum along +z."}, "known_errors": ["This method's transition states missed our check against measurements: r²SCAN+rVV10 put 18 of 19, mostly of small molecules on silicon and metals, lower against the gas than experiments do, and was off by 0.38 eV on average (76% of their mean size, or 3.7 decades in a rate at 250 °C), and rev-vdW-DF2 by 0.30 eV (59%). A second check judged r²SCAN+rVV10's mean errors by pass marks that we fixed beforehand. Its measurements are mostly of small molecules, and its desorptions mostly of weakly bound ones, near 200 K. The 55 free-energy barriers to desorption from metals were 22% off, mostly too high, which passes, but is no better than guessing one value for all (rev-vdW-DF2 was 30% off, mostly too low, and misses). Without Au and Ag r²SCAN+rVV10's error is 32%, which would miss. The 31 on bare oxides and graphite were 18% off, which passes (rev-vdW-DF2 was 29% off, and misses). The 20 prefactors of desorption were 1.5 decades off, mostly too high, which only just passes, but is no better than guessing one value for all. The 16 free-energy barriers to a first reaction on metals were 26% off, mostly too low, which misses (rev-vdW-DF2 was 26% off, mostly too low, and misses). The 14 free-energy barriers to a layer's decomposition on metals were 51% off, mostly too high, which misses, and is no better than guessing one value for all (rev-vdW-DF2 was 50% off, and misses). The worst was four times too high, in a perfect layer that left its fragments no free site, and 3 more layers gave no value. The 10 chances that a precursor reacts at a collision were 4.2 decades off, too high in 8, which misses, and is no better than guessing one value for all (rev-vdW-DF2 was 4.0 decades off, too high in 8, and misses). About half of those references are our estimates from the dose that saturates a face, whereas the calculation is for its best site. The 12 chances that H₂ or CH₄ reacts at a collision with a metal were 1.6 decades off, too high in 12, which passes (rev-vdW-DF2 was 1.0 decades off, too high in 10, and passes). The 43 full layers' densities were 27% off, which misses. On metals the outcome was right for 42 of 43 molecules that react on heating, and 18 of 27 that leave whole, which misses. Another 5 of its slowest cases hadn't ended. No rate was checked for a precursor of Mo, Ru or Hf, on a native oxide, or for any precursor on a layer.", "In r²SCAN+rVV10, 39 bound states moved by 0.02 eV on average (1% of the binding), and by 0.2 eV at most. The tops of 34 fastest reactions moved by 0.11 eV (11% of the barrier): four were lower by 0.1 to 0.5 eV, and three were higher, the worst by 0.8 and 1.2 eV. Once a slower reaction's top fell by 0.5 eV, which made it the fastest. Both searches share their potentials and their rules for sites, so they can miss the same path.", "Outside the rates, energies are electronic ones, extrapolated to no smearing, with no zero-point, thermal or entropy terms and no spin–orbit coupling. They hold for this slab and coverage, and the slab's size wasn't varied for this case.", "The face is one ideal slab, without steps, defects or impurities other than any that its description names, and it carries one such molecule in each cell.", "These are calculated steps on ideal slabs, and no forecast of whether or where a film grows, even where the methods agree. A rule that we built on such steps called 22 of 50 published cases of selective deposition rightly (44%), where always saying “no selectivity” gets 25.", "Our H-terminated Si(100) is taken to keep all its H, but a dimer's loss of H₂ costs only 2.2 eV on average in r²SCAN+rVV10. So a hot face has some bare dimers, whose reactions are left out, and can outweigh those that are given."], "doubts": ["This is the flat monohydride, whereas a wafer that was last cleaned in HF is rougher and richer in H."], "binding": {"value": {"quantity": "adsorption energy, which is negative where it binds. With its sign turned it's the barrier to desorption, if none lies in the way of adsorption", "eV": {"r²SCAN+rVV10": -0.2, "HSE06-D3(BJ)": -0.31, "optB88-vdW": -0.26, "rev-vdW-DF2": -0.21, "ωB97M-V": -0.28}, "agreement": "The slab's 5 methods with dispersion agree on the sign, and span 0.11 eV, or 55% of r²SCAN+rVV10's value."}, "relaxed_poses_above_the_lowest_in_r²SCAN+rVV10_eV": "0.00, 0.00, 0.01, 0.01, 0.03, 0.04. These are the relaxations' own energies, before any search for a lower magnetic state.", "held_by": "no bond or hydrogen bond, going by distances", "shortest_distances_Å": {"its P to the face's H": 2.86}, "states": {"the surface alone": {"bonded_neighbours_Å": {"H77": "Si53 1.49", "H80": "Si56 1.49"}, "loewdin_charges_e": {"H77": -0.04, "H80": -0.04, "mean of all atoms": 0.04}, "gap_eV": {"r²SCAN+rVV10": 1.69, "HSE06-D3(BJ)": 2.12}, "band_edges_from_the_vacuum_eV": {"r²SCAN+rVV10": {"highest_filled": -5.24, "lowest_empty": -3.56}, "HSE06-D3(BJ)": {"highest_filled": -5.49, "lowest_empty": -3.37}}, "dipole_e_Å": 0.04}, "the free molecule": {"bonded_neighbours_Å": {"P81": "H84 1.42, H82 1.42, H83 1.42"}, "loewdin_charges_e": {"P81": 0.06, "mean of all atoms": 0.05}, "homo_lumo_gap_eV": {"r²SCAN+rVV10": 6.77, "HSE06-D3(BJ)": 6.92}}, "the bound molecule": {"bonded_neighbours_Å": {"H77": "Si53 1.49", "H80": "Si56 1.49", "P81": "H84 1.42, H83 1.42, H82 1.42"}, "loewdin_charges_e": {"H77": -0.06, "H80": -0.06, "P81": 0.06, "mean of all atoms": 0.04}, "gap_eV": {"r²SCAN+rVV10": 1.68, "HSE06-D3(BJ)": 2.12}, "dipole_e_Å": 0.13}}, "vibrations": {"method": "r²SCAN+rVV10, harmonic, with imaginary wavenumbers written as negative", "moving_atoms": "H3P", "zero_point_energy_less_the_reactants_eV": 0.04, "wavenumbers_per_cm": [2410, 2396, 2384, 1122, 1121, 990, 215, 187, 165, 60, 56, 46]}, "positions_Å": "Si53 -3.24 5.97 14.94; Si56 0.54 2.20 14.94; H77 -2.87 5.66 16.35; H80 0.22 2.56 16.35; P81 -2.49 2.96 17.20; H82 -3.50 3.40 18.09; H83 -2.04 1.93 18.07; H84 -1.54 3.89 17.68"}, "reactions": [{"sort": "scission of its P–H bond", "equation": "PH₃ → PH₂* + H*, opening one of the face's Si–Si bonds", "reacting_bonds": {"where_the_path's_search_began": "with the molecule's P brought to a SiH bonded to three Si, and its H to a SiH bonded to three Si, across the bond between those", "bonds_to_form": ["P81–Si49", "H82–Si52"], "bonds_to_break": ["P81–H82", "Si49–Si52"]}, "outcome": "Two saddles were found on the path.", "clusters": "A value “on a cluster” is the slab's in ωB97M-V, plus the named method's less ωB97M-V's on H17PSi9, which is cut from each structure around the reacting atoms, with H on its 12 cut bonds. A gas is its own cluster. Those runs are the DFT code's, all-electron and scalar-relativistic, with the functionals in x2c-TZVPPall with added diffuse functions, and with no counterpoise correction. CCSD(T) is on restricted Hartree–Fock orbitals, with a frozen core and frozen natural orbitals, in x2c-TZVPPall, and MP2 adds the step to x2c-QZVPPall with diffuse functions, without extrapolating. Whatever the cluster leaves out, such as most of a molecule's binding by dispersion, stays the hybrid's. As a test of the cut, the change from r²SCAN+rVV10 to ωB97M-V in the barrier differs by 0.01 eV between cluster and slab, or 0% of that value.", "values": [{"quantity": "barrier, from the bound molecule to the highest saddle", "eV": {"r²SCAN+rVV10": 1.51, "HSE06-D3(BJ)": 1.47, "optB88-vdW": 1.47, "rev-vdW-DF2": 1.45, "ωB97M-V": 1.81}, "agreement": "The slab's 5 methods with dispersion span 0.36 eV, or 24% of r²SCAN+rVV10's value."}, {"quantity": "energy of the highest saddle, from the reactants apart", "eV": {"r²SCAN+rVV10": 1.31, "CCSD(T) on a cluster": 1.52, "HSE06-D3(BJ)": 1.16, "optB88-vdW": 1.21, "rev-vdW-DF2": 1.24, "ωB97M-V": 1.52}, "agreement": "The slab's 5 methods with dispersion agree on the sign, and span 0.36 eV, or 27% of r²SCAN+rVV10's value."}, {"quantity": "reaction energy with all the products on the surface, from the reactants apart", "eV": {"r²SCAN+rVV10": -0.32, "CCSD(T) on a cluster": -0.35, "HSE06-D3(BJ)": -0.41, "optB88-vdW": -0.4, "rev-vdW-DF2": -0.3, "ωB97M-V": -0.38}, "agreement": "The slab's 5 methods with dispersion agree on the sign, and span 0.11 eV, or 34% of r²SCAN+rVV10's value."}], "notes": ["HSE06-D3(BJ)'s values are less sure, since the program warned of saddle 1 (dispersion reference change)."], "states": [{"state": "the path's start", "is": "a minimum", "energy_eV": -0.16, "lengths_Å": {"P81–Si49": 3.87, "H82–Si52": 4.69, "P81–H82": 1.42, "Si49–Si52": 2.41}, "bonded_neighbours_Å": {"Si49": "H73 1.49, Si41 2.35, Si48 2.36, Si52 2.41", "Si52": "H76 1.49, Si44 2.35, Si43 2.36, Si49 2.41", "P81": "H83 1.42, H82 1.42, H84 1.42", "H82": "P81 1.42"}, "loewdin_charges_e": {"Si49": 0.15, "Si52": 0.15, "P81": 0.07, "H82": 0.05, "mean of all atoms": 0.04}, "gap_eV": {"r²SCAN+rVV10": 1.69, "HSE06-D3(BJ)": 2.12}, "dipole_e_Å": 0.19}, {"state": "saddle 1", "is": "a saddle", "energy_eV": 1.17, "lengths_Å": {"P81–Si49": 2.33, "H82–Si52": 3.02, "P81–H82": 1.4, "Si49–Si52": 3.01}, "angles_deg": {"H82–P81–Si49": 112, "Si52–Si49–P81": 72, "P81–H82–Si52": 83, "Si49–Si52–H82": 63}, "imaginary_wavenumber_per_cm": 110, "bonded_neighbours_Å": {"Si49": "H73 1.53, P81 2.33, Si48 2.34, Si41 2.35", "Si52": "H76 1.51, Si44 2.34, Si43 2.35", "P81": "H82 1.40, H83 1.40, H84 1.43, Si49 2.33", "H82": "P81 1.40"}, "loewdin_charges_e": {"Si49": 0.22, "Si52": -0.12, "P81": 0.43, "H82": 0.07, "mean of all atoms": 0.04}, "gap_eV": {"r²SCAN+rVV10": 1.5, "HSE06-D3(BJ)": 1.89}, "dipole_e_Å": 0.53}, {"state": "intermediate 1", "is": "a minimum", "energy_eV": 1.0, "lengths_Å": {"P81–Si49": 2.28, "H82–Si52": 2.88, "P81–H82": 1.41, "Si49–Si52": 3.58}, "other_bonds_since_the_reactants": "Si52–P81 formed"}, {"state": "saddle 2", "is": "a saddle", "energy_eV": 1.31, "lengths_Å": {"P81–Si49": 2.27, "H82–Si52": 2.36, "P81–H82": 1.44, "Si49–Si52": 3.74}, "angles_deg": {"H82–P81–Si49": 108, "Si52–Si49–P81": 61, "P81–H82–Si52": 118, "Si49–Si52–H82": 54}, "imaginary_wavenumber_per_cm": 715, "bonded_neighbours_Å": {"Si49": "H73 1.50, P81 2.27, Si41 2.34, Si48 2.35", "Si52": "H76 1.51, Si43 2.34, Si44 2.34", "P81": "H83 1.40, H84 1.44, H82 1.44, Si49 2.27", "H82": "P81 1.44"}, "loewdin_charges_e": {"Si49": 0.22, "Si52": -0.21, "P81": 0.41, "H82": 0.09, "mean of all atoms": 0.04}, "gap_eV": {"r²SCAN+rVV10": 1.43, "HSE06-D3(BJ)": 1.82}, "dipole_e_Å": 0.46}, {"state": "the path's end", "is": "a minimum", "energy_eV": -0.32, "lengths_Å": {"P81–Si49": 2.28, "H82–Si52": 1.49, "P81–H82": 2.6, "Si49–Si52": 4.17}, "bonded_neighbours_Å": {"Si49": "H73 1.50, P81 2.28, Si41 2.36, Si48 2.36", "Si52": "H82 1.49, H76 1.49, Si43 2.34, Si44 2.35", "P81": "H83 1.42, H84 1.42, Si49 2.28", "H82": "Si52 1.49"}, "loewdin_charges_e": {"Si49": 0.24, "Si52": 0.27, "P81": -0.02, "H82": -0.08, "mean of all atoms": 0.04}, "gap_eV": {"r²SCAN+rVV10": 1.74, "HSE06-D3(BJ)": 2.17}, "dipole_e_Å": 0.02}], "vibrations_at_its_top": {"method": "r²SCAN+rVV10, harmonic, with imaginary wavenumbers written as negative", "moving_atoms": "H4PSi", "zero_point_energy_less_the_reactants_eV": 0.03, "wavenumbers_per_cm": [2485, 2221, 2167, 2118, 1113, 934, 737, 638, 624, 516, 433, 410, 337, 225, 161, 94, 57, -712]}, "positions_Å": {"saddle 2": "Si41 4.16 6.78 13.69; Si43 4.08 1.44 13.76; Si44 6.70 4.08 13.77; Si48 1.38 3.99 13.70; Si49 2.57 5.59 14.93; Si52 5.20 2.94 15.16; H73 1.59 6.59 15.47; H76 6.11 2.05 15.98; P81 3.18 4.80 16.98; H82 3.59 3.43 16.82; H83 4.38 5.36 17.44; H84 2.26 5.27 17.99", "the path's end": "Si41 4.13 6.76 13.74; Si43 4.03 1.38 13.71; Si44 6.76 4.12 13.73; Si48 1.41 4.03 13.75; Si49 2.53 5.64 15.06; Si52 5.46 2.68 15.04; H73 1.45 6.66 15.22; H76 6.37 1.77 15.80; P81 3.04 5.08 17.21; H82 4.66 3.43 16.04; H83 4.37 5.55 17.17; H84 2.53 6.32 17.69"}}, {"sort": "exchange of its H with the face's Si–H", "equation": "Si–H* + PH₃ → Si–PH₂* + H₂", "reacting_bonds": {"where_the_path's_search_began": "at a SiH bonded to three Si, with that group's own hydrogen", "bonds_to_form": ["H79–H82", "P81–Si55"], "bonds_to_break": ["Si55–H79", "P81–H82"]}, "outcome": "One saddle was found on the path.", "values": [{"quantity": "barrier, from the bound molecule to the highest saddle", "eV": {"r²SCAN+rVV10": 2.12, "HSE06-D3(BJ)": 2.16, "optB88-vdW": 2.15, "rev-vdW-DF2": 2.05, "ωB97M-V": 2.6}, "agreement": "The slab's 5 methods with dispersion span 0.55 eV, or 26% of r²SCAN+rVV10's value."}, {"quantity": "energy of the highest saddle, from the reactants apart", "eV": {"r²SCAN+rVV10": 1.92, "HSE06-D3(BJ)": 1.85, "optB88-vdW": 1.89, "rev-vdW-DF2": 1.84, "ωB97M-V": 2.31}, "agreement": "The slab's 5 methods with dispersion agree on the sign, and span 0.47 eV, or 24% of r²SCAN+rVV10's value."}, {"quantity": "reaction energy with all the products on the surface, from the reactants apart", "eV": {"r²SCAN+rVV10": -0.3, "HSE06-D3(BJ)": -0.41, "optB88-vdW": -0.39, "rev-vdW-DF2": -0.35, "ωB97M-V": -0.25}, "agreement": "The slab's 5 methods with dispersion agree on the sign, and span 0.16 eV, or 53% of r²SCAN+rVV10's value."}, {"quantity": "reaction energy with the by-product in the gas, from the reactants apart", "eV": {"r²SCAN+rVV10": -0.27, "HSE06-D3(BJ)": -0.35, "optB88-vdW": -0.33, "rev-vdW-DF2": -0.31, "ωB97M-V": -0.21}, "agreement": "The slab's 5 methods with dispersion agree on the sign, and span 0.14 eV, or 52% of r²SCAN+rVV10's value."}, {"quantity": "desorption energy of the by-product, which includes the surface's relaxation afterwards, with no barrier searched for", "eV": {"r²SCAN+rVV10": 0.03, "HSE06-D3(BJ)": 0.06, "optB88-vdW": 0.05, "rev-vdW-DF2": 0.04, "ωB97M-V": 0.05}, "agreement": "The slab's 5 methods with dispersion agree on the sign, and span 0.03 eV."}], "states": [{"state": "the saddle", "is": "a saddle", "energy_eV": 1.92, "lengths_Å": {"H79–H82": 1.28, "P81–Si55": 2.34, "Si55–H79": 1.8, "P81–H82": 1.54}, "angles_deg": {"Si55–H79–H82": 112, "P81–H82–H79": 101, "H79–Si55–P81": 62, "H82–P81–Si55": 80}, "imaginary_wavenumber_per_cm": 1369, "bonded_neighbours_Å": {"Si55": "H79 1.80, P81 2.34, Si47 2.36, Si42 2.40, Si54 2.42", "H79": "Si55 1.80", "P81": "H84 1.41, H83 1.46, H82 1.54, Si55 2.34", "H82": "P81 1.54"}, "loewdin_charges_e": {"Si55": 0.17, "H79": -0.14, "P81": 0.22, "H82": 0.1, "mean of all atoms": 0.04}, "gap_eV": {"r²SCAN+rVV10": 1.67, "HSE06-D3(BJ)": 2.1}, "dipole_e_Å": 0.24}, {"state": "the path's end", "is": "a minimum", "energy_eV": -0.3, "lengths_Å": {"H79–H82": 0.74, "P81–Si55": 2.27, "Si55–H79": 4.9, "P81–H82": 3.32}, "bonded_neighbours_Å": {"Si55": "P81 2.27, Si42 2.36, Si47 2.36, Si54 2.41", "H79": "H82 0.74", "P81": "H84 1.42, H83 1.42, Si55 2.27", "H82": "H79 0.74"}, "loewdin_charges_e": {"Si55": 0.14, "H79": 0.04, "P81": -0.01, "H82": 0.03, "mean of all atoms": 0.04}, "gap_eV": {"r²SCAN+rVV10": 1.68, "HSE06-D3(BJ)": 2.12}, "dipole_e_Å": 0.0}, {"state": "the surface after the step", "is": "a minimum", "lengths_Å": {"P81–Si55": 2.27}, "bonded_neighbours_Å": {"Si55": "P81 2.27, Si42 2.36, Si47 2.36, Si54 2.41", "P81": "H84 1.42, H83 1.42, Si55 2.27"}, "loewdin_charges_e": {"Si55": 0.14, "P81": -0.01, "mean of all atoms": 0.04}, "gap_eV": {"r²SCAN+rVV10": 1.69, "HSE06-D3(BJ)": 2.12}, "band_edges_from_the_vacuum_eV": {"r²SCAN+rVV10": {"highest_filled": -5.31, "lowest_empty": -3.62}, "HSE06-D3(BJ)": {"highest_filled": -5.55, "lowest_empty": -3.44}}, "dipole_e_Å": 0.0}]}], "rates": {"about": "Rates are by transition-state theory, from each named method's energies on r²SCAN+rVV10's structures, with a value for each temperature. The spread is the range of the methods' logarithms. rev-vdW-DF2 and optB88-vdW are close kin, so their agreement shows little. Gases are ideal, with their translation, rigid rotation, symmetry number and spin. Calculated vibrations are r²SCAN+rVV10's harmonic ones, of the whole molecule and of the surface's light atoms that it engages. A small imaginary one counts as real, and any under 50 cm⁻¹ is raised to that. Estimated vibrations come from a rule of ours, which turns a gas's rigid motions into soft vibrations and is fitted to calculated ones, so their prefactors are only typical ones. On 919 calculated states, most of them outside that fit, it misses the free energy's thermal part by 12% on average (about 13-fold in a rate at 280 °C), and by far more with bulky ligands, so it's shifted to match a like calculated state where there is one. Every site is taken to cover 0.2 nm², to match the calculated one, to ignore its neighbours and to trap each molecule that strikes it while it's empty. Desorption follows from that by detailed balance. “At once” marks a constant over kT/h, about 10¹³ s⁻¹, where this theory fails and no spread is given. A reaction's rate is how fast an unreacted site is converted for good, if that were its only reaction. A product can fall back until its by-product leaves, or until a further step uses it up, which is assumed to take a second. Only the time that a site spends unreacted is counted, so a rate can exceed that step's. The rate includes the wait for a molecule, so it can't exceed the collisions, and methods that all reach that limit may still differ on the barrier. Tunnelling, other conformers and a weakly bound molecule's free gliding are left out, so the spread isn't the whole error. These are single steps on an ideal face, and not rates of growth.", "celsius": [150, 250, 350, 450], "gas_pressure_Pa": 10, "log10_collisions_with_a_site_per_second": [4.6, 4.6, 4.6, 4.5], "the_whole_molecule": {"vibrations": "calculated", "entropy_of_adsorption_J_per_mol_K_at_250_C_and_1_bar": -114, "desorption": {"log10_rate_constant_per_second": {"r²SCAN+rVV10": ["at once", "at once", "at once", "at once"], "rev-vdW-DF2": ["at once", "at once", "at once", "at once"], "optB88-vdW": [12.5, 12.9, "at once", "at once"], "HSE06-D3(BJ)": [12.0, 12.4, 12.7, 12.9], "ωB97M-V": [12.3, 12.7, 12.9, 13.1]}}, "log10_share_of_sites_taken_if_it_did_not_react": {"r²SCAN+rVV10": [-8.6, -8.9, -9.1, -9.2], "rev-vdW-DF2": [-8.6, -8.8, -9.0, -9.1], "optB88-vdW": [-7.9, -8.3, -8.6, -8.7], "HSE06-D3(BJ)": [-7.3, -7.8, -8.2, -8.4], "ωB97M-V": [-7.6, -8.1, -8.4, -8.6], "spread": [1.3, 1.1, 0.9, 0.8]}}, "reactions": [{"equation": "PH₃ → PH₂* + H*, opening one of the face's Si–Si bonds", "note": "By r²SCAN+rVV10 at 450 °C its product mostly falls back, so its rate rests on the assumed further step, and would be higher if that is quicker.", "vibrations": "calculated", "over_its_transition_state_from_the_bound_molecule": {"log10_prefactor_per_second_at_250_C": 11.4, "arrhenius_activation_energy_eV_at_250_C": {"r²SCAN+rVV10": 1.48, "rev-vdW-DF2": 1.42, "optB88-vdW": 1.45, "HSE06-D3(BJ)": 1.45, "ωB97M-V": 1.78}, "log10_rate_constant_per_second": {"r²SCAN+rVV10": [-6.3, -2.9, -0.6, 1.1], "rev-vdW-DF2": [-5.5, -2.3, -0.1, 1.5], "optB88-vdW": [-5.8, -2.5, -0.3, 1.3], "HSE06-D3(BJ)": [-5.8, -2.5, -0.3, 1.3], "ωB97M-V": [-9.8, -5.8, -3.0, -1.0], "spread": [4.3, 3.5, 2.9, 2.5]}}, "log10_reverse_rate_constant_per_second": {"r²SCAN+rVV10": [-7.0, -3.3, -0.8, 1.0], "rev-vdW-DF2": [-6.0, -2.5, -0.1, 1.6], "optB88-vdW": [-6.8, -3.2, -0.7, 1.1], "HSE06-D3(BJ)": [-6.3, -2.7, -0.3, 1.5], "ωB97M-V": [-10.2, -5.9, -3.0, -0.9], "spread": [4.2, 3.4, 2.9, 2.5]}, "log10_rate_of_first_reaching_its_product_per_site_per_second": {"r²SCAN+rVV10": [-14.9, -11.8, -9.6, -8.1], "rev-vdW-DF2": [-14.1, -11.1, -9.1, -7.6], "optB88-vdW": [-13.7, -10.9, -8.9, -7.4], "HSE06-D3(BJ)": [-13.1, -10.4, -8.5, -7.1], "ωB97M-V": [-17.4, -13.9, -11.4, -9.6], "spread": [4.3, 3.5, 2.9, 2.5]}, "log10_rate_per_site_per_second_if_it_were_the_only_reaction": {"r²SCAN+rVV10": [-14.9, -11.8, -9.7, -9.2], "rev-vdW-DF2": [-14.1, -11.1, -9.4, -9.2], "optB88-vdW": [-13.7, -10.9, -9.0, -8.6], "HSE06-D3(BJ)": [-13.1, -10.4, -8.6, -8.5], "ωB97M-V": [-17.4, -13.9, -11.4, -9.6], "spread": [4.3, 3.5, 2.8, 1.1]}}, {"equation": "Si–H* + PH₃ → Si–PH₂* + H₂", "vibrations": "calculated and estimated", "over_its_transition_state_from_the_bound_molecule": {"log10_prefactor_per_second_at_250_C": 11.4, "log10_rate_constant_per_second": {"r²SCAN+rVV10": [-12.9, -8.3, -5.1, -2.8], "rev-vdW-DF2": [-12.0, -7.5, -4.5, -2.3], "optB88-vdW": [-13.3, -8.6, -5.4, -3.0], "HSE06-D3(BJ)": [-13.4, -8.7, -5.5, -3.1], "ωB97M-V": [-18.6, -12.8, -9.0, -6.1], "spread": [6.6, 5.3, 4.5, 3.8]}}, "log10_rate_per_site_per_second_if_it_were_the_only_reaction": {"r²SCAN+rVV10": [-21.5, -17.2, -14.2, -12.0], "rev-vdW-DF2": [-20.6, -16.4, -13.5, -11.4], "optB88-vdW": [-21.2, -16.9, -13.9, -11.8], "HSE06-D3(BJ)": [-20.7, -16.5, -13.6, -11.5], "ωB97M-V": [-26.2, -20.9, -17.3, -14.7], "spread": [5.6, 4.5, 3.8, 3.3]}}]}, "run_times": ["placing of the adsorbate's starts, by geometry alone: 2 s on 4 vCPUs (AMD EPYC).", "relaxations with a learned potential, and not DFT, 2 runs (84 atoms): 1 to 13 s each on one shared H100.", "anneals by molecular dynamics, and relaxations with a learned potential, and not DFT, 3 runs (82 to 84 atoms): 23 to 58 s each on one shared H100.", "search for poses with the learned potential PET-MAD-S 1.6.0 and D3 (84 atoms): 621 s on 16 vCPUs (AMD EPYC).", "r²SCAN+rVV10 relaxation, with the learned potential PET-MAD choosing the steps, 13 runs (80 to 84 atoms): 28 to 179 s each on 16 vCPUs (AMD EPYC, Intel Xeon).", "r²SCAN+rVV10 single point, with a search for lower electronic states, 16 runs (80 to 84 atoms): 44 to 316 s each on 16 vCPUs (AMD EPYC, Intel Xeon).", "r²SCAN+rVV10 relaxation of a molecule in the DFT code, with the learned potential PET-MAD choosing the steps, 2 runs (2 to 4 atoms): 30 to 87 s each on 8 vCPUs (Intel Xeon).", "r²SCAN+rVV10 single point of a molecule in the DFT code, with a search for lower electronic states, 2 runs (2 to 4 atoms): 21 to 32 s each on 8 vCPUs (Intel Xeon).", "search for the step's paths with the learned potential PET-MAD and D3(BJ), 2 runs (84 atoms): 1,401 to 2,797 s each on 16 vCPUs (AMD EPYC, Intel Xeon).", "first guesses at the step's saddles with the learned potential PET-MAD and D3(BJ), 2 runs (84 atoms): 250 to 301 s each on 16 vCPUs (AMD EPYC).", "searches for saddles and their ends with a learned potential, and not DFT, 6 runs (84 atoms): 23 to 190 s each on one shared H100.", "turning groups about their bonds, with no energies, 2 runs: 2 to 3 s each on 4 vCPUs (AMD EPYC).", "checks of the proposed structures with the learned potential PET-MAD and D3(BJ), 2 runs (84 atoms): 67 to 70 s each on 8 vCPUs (AMD EPYC).", "r²SCAN+rVV10 search for saddles and their ends in the DFT code, with the learned potential PET-MAD choosing the steps, 2 runs (84 atoms): 523 to 934 s each on 32 vCPUs (AMD EPYC, Intel Xeon).", "rev-vdW-DF2 single point of a molecule in the DFT code, with a search for lower electronic states, 2 runs (2 to 4 atoms): 25 to 31 s each on 8 vCPUs (Intel Xeon).", "optB88-vdW single point of a molecule in the DFT code, with a search for lower electronic states, 2 runs (2 to 4 atoms): 22 to 29 s each on 8 vCPUs (Intel Xeon).", "HSE06-D3(BJ) single point of a molecule in the DFT code, with a search for lower electronic states, 2 runs (2 to 4 atoms): 26 to 35 s each on 8 vCPUs (Intel Xeon).", "ωB97M-V single point of a molecule in the DFT code, with a search for lower electronic states, 2 runs (2 to 4 atoms): 63 to 77 s each on 8 vCPUs (Intel Xeon).", "rev-vdW-DF2 single point, with a search for lower electronic states, 2 runs (80 to 84 atoms): 33 to 68 s each on 16 vCPUs (AMD EPYC).", "optB88-vdW single point, with a search for lower electronic states, 2 runs (80 to 84 atoms): 29 to 38 s each on 16 vCPUs (AMD EPYC).", "HSE06-D3(BJ) single point, with a search for lower electronic states (80 atoms): 22 s on one H200.", "ωB97M-V single point, with a search for lower electronic states (80 atoms): 34 s on one H200.", "rev-vdW-DF2 single points on 4 structures in the DFT code, with a search for lower electronic states, 2 runs (84 atoms): 161 to 418 s each on 16 vCPUs (AMD EPYC, Intel Xeon).", "optB88-vdW single points on 4 structures in the DFT code, with a search for lower electronic states, 2 runs (84 atoms): 122 to 143 s each on 16 vCPUs (AMD EPYC).", "HSE06-D3(BJ) single points on 4 structures in the DFT code, with a search for lower electronic states, 2 runs (84 atoms): 1,093 to 2,028 s each on 16 vCPUs (AMD EPYC, Intel Xeon).", "ωB97M-V single points on 4 structures in the DFT code, with a search for lower electronic states, 2 runs (84 atoms): 6,228 to 11,850 s each on 16 vCPUs (Intel Xeon).", "r²SCAN+rVV10 force constants by finite differences in the DFT code, 5 runs (80 to 84 atoms): 252 to 842 s each on 16 vCPUs (Intel Xeon).", "r²SCAN+rVV10 force constants by finite differences in the DFT code (4 atoms): 112 s on 8 vCPUs (Intel Xeon).", "HSE06-D3(BJ) single point, with a search for lower electronic states (84 atoms): 271 s on 16 vCPUs (AMD EPYC).", "ωB97M-V single point, with a search for lower electronic states (84 atoms): 2,514 s on 16 vCPUs (Intel Xeon).", "single points of a molecule or a capped cluster in HSE06-D3(BJ), ωB97M-V, r²SCAN+rVV10, in a triple-zeta basis, in the DFT code, 6 runs (4 to 27 atoms): 10 to 262 s each on 8 vCPUs (AMD EPYC, Intel Xeon).", "CCSD(T) of a molecule or a capped cluster in a triple-zeta basis, with MP2 in a quadruple-zeta one, in the DFT code, 5 runs (23 to 27 atoms): 166 to 606 s each on 32 vCPUs (Intel Xeon).", "CCSD(T) of a molecule or a capped cluster in a triple-zeta basis, with MP2 in a quadruple-zeta one, in the DFT code (4 atoms): 11 s on 8 vCPUs (Intel Xeon)."]}